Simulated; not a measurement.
{"formula": "CaBr2", "space_group": "Pnnm", "property": "lattice thermal conductivity", "of": {"temperature_K": 300}, "method": {"name": "the phonons' Boltzmann equation with three-phonon, four-phonon and isotope scattering, and wave-like tunnelling between branches, on forces from r²SCAN+rVV10", "program": "The DFT code, phono3py 4.13 and FourPhonon 1.3, with our own scripts for the force constants", "known_error": "In our test of r²SCAN near 300 K on 44 crystals that are bonded in three dimensions, it lay typically 13% above single crystals' measured values and 50% above polycrystals', and one in ten was off by a factor of 2."}, "notes": ["The conductivity is a mean over directions, for the perfect lattice as it is at 0 K, whether or not that survives to this temperature.", "The force constants were fitted to the forces in 156 randomly displaced supercells, with Born charges found by perturbation theory with r²SCAN.", "The strongest bonds set the cubic forces' share, which says little of a loosely held atom.", "The carriers' medians are weighted by the heat that each mode carries, and that of the free path needn't be the product of the other two. These medians follow whichever modes still carry the heat, so more scattering can raise them.", "Branches are counted from the lowest at each wavevector.", "The phonons' mesh has 2,057 wavevectors, and a listed mode's share of the heat is that of all its equivalent wavevectors together. The modes nearest Γ also stand for the longer waves that the mesh misses, so their shares, and those of the lowest frequencies, depend on the mesh. The four-phonon rates are sampled at random, so the lifetime and share of a mode that is scattered mostly that way can be far off.", "Tunnelling between branches is in the conductivity, and is left out of the shares of the heat and of the medians.", "Wavevectors q are in the reciprocal axes of the conventional cell.", "The remaining notes are on the crystal's structure and ground state.", "A real form can lie above another if it is made at high pressure or temperature. DFT can also misrank two forms, as r²SCAN puts rutile above anatase, and hcp Co above bcc.", "The gap of a halide in r²SCAN+rVV10 is typically 25 to 35% too narrow, by our tests."], "values": {"conductivity_W_per_m_K": 1.6, "conductivity_by_axis_W_per_m_K": {"a": 1.4, "b": 1.6, "c": 1.7}, "isotopically_pure_conductivity_W_per_m_K": 1.6, "conductivity_in_100_nm_grains_W_per_m_K": 1.3, "conductivity_by_axis_within_one_100_nm_grain_W_per_m_K": {"a": 1.2, "b": 1.4, "c": 1.4}, "frequency_below_which_heat_is_carried_in_100_nm_grains_cm-1": {"50%": 55, "90%": 136}, "percent_of_heat_by_the_lowest_three_branches_in_100_nm_grains": 42, "lattice_thermal_diffusivity_mm2_per_s": 1.2, "isochoric_heat_capacity_MJ_per_m3_K": 1.25, "heat_carriers": {"median_free_path_nm": 6.8, "median_speed_km_per_s": 1.6, "median_lifetime_ps": 4.4, "percent_of_heat_capacity_that_carries_half_the_heat": 5.7}, "frequency_below_which_heat_is_carried_cm-1": {"50%": 48, "90%": 132}, "percent_of_heat_by_frequency_cm-1": {"0 to 20": 18, "20 to 40": 25, "40 to 60": 17, "60 to 80": 14, "80 to 100": 8, "100 to 120": 3, "120 to 140": 7, "140 to 160": 1, "160 to 180": 0, "180 to 200": 2, "over 200": 4}, "percent_of_heat_by_branch": {"1": 22, "2": 18, "3": 9, "4": 6, "5": 6, "6": 4, "7 to 18": 35}, "modes_that_carry_the_most_heat": [{"branch": 2, "at": "q = (1/11, 1/11, 1/17)", "equivalent_wavevectors": 8, "frequency_cm-1": 16, "speed_km_per_s": 2.0, "lifetime_ps": 42, "percent_of_heat": 1.5}, {"branch": 1, "at": "q = (0, 1/11, 1/17)", "equivalent_wavevectors": 4, "frequency_cm-1": 11, "speed_km_per_s": 1.8, "lifetime_ps": 85, "percent_of_heat": 1.2}, {"branch": 2, "at": "q = (0, 0, 1/17)", "equivalent_wavevectors": 2, "frequency_cm-1": 8, "speed_km_per_s": 1.8, "lifetime_ps": 110, "percent_of_heat": 1.0}, {"branch": 1, "at": "q = (1/11, 0, 1/17)", "equivalent_wavevectors": 4, "frequency_cm-1": 12, "speed_km_per_s": 1.8, "lifetime_ps": 65, "percent_of_heat": 1.0}, {"branch": 1, "at": "q = (0, 1/11, 0)", "equivalent_wavevectors": 2, "frequency_cm-1": 8, "speed_km_per_s": 1.8, "lifetime_ps": 110, "percent_of_heat": 0.9}, {"branch": 3, "at": "q = (0, 0, 1/17)", "equivalent_wavevectors": 2, "frequency_cm-1": 16, "speed_km_per_s": 3.4, "lifetime_ps": 27, "percent_of_heat": 0.8}, {"branch": 1, "at": "q = (1/11, 1/11, 1/17)", "equivalent_wavevectors": 8, "frequency_cm-1": 11, "speed_km_per_s": 1.5, "lifetime_ps": 40, "percent_of_heat": 0.7}, {"branch": 1, "at": "q = (0, 0, 1/17)", "equivalent_wavevectors": 2, "frequency_cm-1": 7, "speed_km_per_s": 1.6, "lifetime_ps": 100, "percent_of_heat": 0.7}], "heat_capacity_weighted_anharmonic_linewidth_percent_of_frequency": 3.1, "that_linewidth_without_four_phonon_scattering_percent": 2.1, "cubic_forces_at_classical_thermal_displacements_percent_of_harmonic": 26, "four_phonon_percent_of_heat_carrying_phonons_scattering": 23, "tunnelling_percent_of_conductivity": 7}, "structure": {"cell": {"a": 6.497, "b": 6.896, "c": 4.299}, "sites": [["Ca", "2a", 0, 0, 0], ["Br", "4g", 0.2562, 0.3432, 0]], "relaxed_in": "r²SCAN+rVV10", "starting_structure": "a measured one from the Crystallography Open Database"}, "ground_state": {"method": "r²SCAN+rVV10", "program": "dft", "energy_above_hull_meV_per_atom": 6, "magnetic_order": "none"}, "notes_on_the_results": {"notes": ["The conductivity would be 35% higher without four-phonon scattering, and 1% lower in the relaxation-time approximation.", "Our own correction for the longest sound waves, which phono3py's mesh samples poorly, gives 5% of the conductivity.", "The grains' walls are taken to scatter every phonon. The conductivity in grains includes 0.11 W/(m K) of tunnelling, which was calculated again with the walls' scattering added to the modes' widths. The values by axis within one grain include tunnelling.", "Tunnelling isn't calculated again for the mean values without four-phonon scattering and with one isotope of each element, but is held at 0.11 W/(m K).", "By the fitted force constants, the lowest optical mode at Γ is 44 cm⁻¹, with 100% of its kinetic energy on Br; and the lowest mode of the waves that double the cell, at q = (1/2, 0, 0), is 34 cm⁻¹, with 98% of its kinetic energy on Br. Under 40 cm⁻¹ the fit can be off by tens of cm⁻¹, and can hide a weak instability. A mode can be low because its atoms are heavy, so these shares needn't show which atom is held most loosely.", "A separate calculation of its harmonic spectrum, by frozen waves, found no imaginary mode at its own wavevectors.", "The remaining notes are on the crystal's structure and ground state.", "The crystal lies 6 meV per atom above another structure of this formula, one from Alexandria in space group R-3m."]}, "run_times": {"this_property": ["Drawing of randomly displaced supercells: 1 s on 4 vCPUs (AMD EPYC).", "r²SCAN+rVV10 single point, 142 runs: from 6 s (18 atoms, 4 k-points) to 17 s (30 atoms, 6 k-points) on 4 vCPUs (AMD EPYC), summing to 26 min.", "r²SCAN+rVV10 single point, 18 runs (30 atoms): from 6 s (8 k-points) to 10 s (2×2×2 k-mesh) on 16 vCPUs (AMD EPYC), summing to 2.2 min.", "r²SCAN DFPT permittivity and Born charges with their ground state (6 atoms, 48 k-points, further k-points of its own for the field's response): 16 s on 4 vCPUs (AMD EPYC).", "phono3py and FourPhonon, phonon Boltzmann transport with three-phonon scattering and randomly sampled four-phonon processes, after a fit of force constants to given forces (6 atoms, 2,057 three-phonon q-points): 4.4 min on 16 vCPUs (AMD EPYC).", "Together these used 3.5 vCPU-hours."]}}